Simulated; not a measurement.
{"material": "Y₅Sn₃ on Si(110)", "family": "metallic compounds on silicon and germanium", "design": {"semiconductor": "Si", "face": "(110)", "contact": "Y5Sn3"}, "name": "Y₅Sn₃ on Si(110)", "semiconductor": "Si", "semiconductor_face": "(110)", "contact": "Y5Sn3", "contact_structure": "relaxed from COD 1527516", "contact_space_group": "P6_3/mcm", "spin": "none, so any magnetic order is left out", "terminating_element": null, "segregated_element": null, "method": "Periodic cells of alternating semiconductor and contact, each with two interfaces and its own orientation of the contact, which takes the strain. The learned potential PET-MAD chose each cell's endings and arrangement. Our DFT code then relaxed all but the semiconductor's middle in r²SCAN (PAW, 480 eV). A barrier joins r²SCAN's Fermi level to the bulk's HSE06 band edges through the electrostatic potential in that middle, with spin–orbit coupling in the valence edge. It and the interface energy are means of the cell's two interfaces. The interface energy is against the bulk semiconductor and the strained contact, whose strain energy is the learned potential's, at the chemical potentials given, which are in the middle of any range that is left free, and against the pure element for any added atoms. That with no reservoir has each cell at the potentials that favour it least, of those that the two crystals allow. A relaxation has settled once its forces are under 0.12 eV/Å and the next step promises under 0.03 eV, or once they are under 0.35 eV/Å and two steps have gained under 0.03 eV.", "check_against_measurements": {"summary": "This method failed its comparison with measurements on such contacts. Against published barriers of 12 compound contacts on Si and Ge, half of them sputtered nitrides and most with one reading, it was 0.30 eV off (root mean square). The difference between two contacts was 0.36 eV off, which is worse than the 0.26 eV of predicting none, and had the right sign in only 7 of 18 pairs that differ by 0.2 eV or more. Three of the nitrides, including the worst miss, had an amorphous layer at the interface, which the calculation lacks, but it fails without them too. SiGe and interface energies are unchecked. So these values are this method's, and aren't known to be a real contact's.", "properties": {}}, "notes": ["every interface is clean and at 0 K; the search lets the outer 3 to 4 Å of each crystal mix, which for a reactive metal can take up most or all of the contact, as that may be only 11 Å thick", "the search is short and can miss the lowest arrangement, and the barriers have no image lowering or band bending", "the k-mesh is shifted to leave out the zone's centre, so states at a band's very edge aren't sampled; a negative barrier means that the Fermi level lies in the band, and its size is rough", "VASP supplied the band edges' small steps from the k-mesh to the true extrema, and the spin–orbit shift"], "caution": "Some of these results are doubtful; see the notes after them.", "electron_barrier_eV": 0.21, "hole_barrier_eV": 0.91, "hse06_band_gap_eV": 1.12, "interface_energy_J_per_m2": 0.25, "interface_energy_with_no_reservoir_J_per_m2": 1.01, "values_are": "means over the cells", "cells_without_a_result": 0, "barrier_standard_error_eV": 0.14, "barrier_standard_error_is": "from the 0.14 eV by which such a contact's cells usually scatter", "chemical_potentials_against_the_elements_eV": {"Si": 0.0, "Y": -0.75, "Sn": -1.25}, "cells": [{"contact_face": "(10-10)", "contact_strains_percent": [5.2, 1.1], "area_angstrom2": 62.8, "formula": "Si78Sn12Y28", "electron_barrier_eV": 0.21, "hole_barrier_eV": 0.91, "interface_energy_J_per_m2": 0.25, "k_mesh": [4, 4, 1], "largest_force_eV_per_angstrom": 0.101, "relaxation_settled": true, "thickest_mixed_layer_angstrom": 2.4, "contact_atoms": 40, "contact_atoms_over_3.6_angstrom_from_the_semiconductors": 26, "structure_from_the_learned_potential": {"lattice_angstrom": [[3.846, 5.44, 0.0], [-7.693, 5.44, 0.0], [4.405, -3.441, 43.494]], "species": ["Y", "Y", "Sn", "Sn", "Sn", "Sn", "Y", "Y", "Y", "Y", "Si", "Si", "Y", "Y", "Si", "Si", "Si", "Si", "Si", "Si", "Si", "Si", "Si", "Si", "Si", "Si", "Si", "Si", "Si", "Si", "Si", "Si", "Si", "Si", "Si", "Si", "Si", "Si", "Si", "Si", "Si", "Si", "Si", "Si", "Si", "Si", "Si", "Si", "Si", "Si", "Si", "Si", "Si", "Si", "Si", "Si", "Si", "Si", "Si", "Si", "Si", "Si", "Si", "Si", "Si", "Si", "Si", "Si", "Si", "Si", "Si", "Si", "Si", "Si", "Si", "Si", "Si", "Si", "Si", "Si", "Si", "Si", "Si", "Si", "Y", "Y", "Si", "Si", "Si", "Si", "Y", "Si", "Si", "Y", "Y", "Y", "Sn", "Y", "Y", "Sn", "Y", "Y", "Y", "Y", "Sn", "Sn", "Sn", "Sn", "Y", "Y", "Y", "Y", "Sn", "Y", "Sn", "Y", "Y", "Y"], "cartesian_positions_angstrom": [[-1.361, 3.015, -17.292], [0.639, 5.684, -17.249], [-4.637, 3.327, -16.841], [-5.804, 8.056, -16.78], [-1.84, 5.405, -15.244], [-0.746, 0.611, -15.222], [-3.326, 8.472, -14.898], [-5.039, 5.677, -14.536], [-3.294, 2.378, -14.084], [0.583, 3.651, -13.91], [-1.829, 9.041, -12.631], [-5.107, 7.542, -12.191], [-1.955, 6.097, -12.226], [-0.086, 0.344, -12.214], [0.88, 5.792, -12.001], [-1.81, 2.634, -11.625], [-3.725, 4.084, -11.547], [-3.372, 8.564, -10.941], [-5.749, 6.732, -9.859], [-0.078, 5.709, -9.759], [-1.84, 1.364, -9.623], [-3.866, 5.347, -9.572], [-2.149, 6.976, -9.475], [-3.773, 10.7, -9.477], [1.885, 2.701, -7.864], [0.009, 4.168, -7.865], [-1.845, 2.74, -7.702], [-3.815, 4.025, -7.652], [-1.929, 8.181, -7.525], [-3.873, 9.472, -7.539], [-1.906, 6.743, -5.709], [-5.786, 6.828, -5.837], [-1.913, 1.388, -5.774], [-3.859, 5.442, -5.771], [-0.016, 0.033, -5.714], [0.035, 5.423, -5.82], [-3.846, 4.08, -3.846], [-3.846, 9.519, -3.846], [0.0, 4.08, -3.846], [-1.923, 8.159, -3.846], [1.923, 2.72, -3.846], [-1.923, 2.72, -3.846], [-1.923, 6.8, -1.923], [-5.77, 6.8, -1.923], [-1.923, 1.36, -1.923], [-3.846, 5.44, -1.923], [0.0, 0.0, -1.923], [0.0, 5.44, -1.923], [-3.846, 4.08, 0.0], [-3.846, 9.519, 0.0], [0.0, 4.08, 0.0], [-1.923, 8.159, 0.0], [1.923, 2.72, 0.0], [-1.923, 2.72, 0.0], [-1.923, 6.8, 1.923], [-5.77, 6.8, 1.923], [-1.923, 1.36, 1.923], [-3.846, 5.44, 1.923], [0.0, 0.0, 1.923], [0.0, 5.44, 1.923], [-3.846, 4.08, 3.846], [-3.846, 9.519, 3.846], [0.0, 4.08, 3.846], [-1.923, 8.159, 3.846], [1.923, 2.72, 3.846], [-1.923, 2.72, 3.846], [-1.933, 6.787, 5.787], [-5.769, 6.785, 5.742], [-1.925, 1.355, 5.744], [-3.865, 5.43, 5.782], [0.004, -0.007, 5.792], [0.0, 5.445, 5.775], [-3.83, 9.465, 7.716], [1.924, 2.734, 7.619], [0.009, 4.088, 7.7], [-1.943, 2.77, 7.607], [-3.888, 4.081, 7.722], [-1.921, 8.081, 7.772], [-0.088, 0.098, 9.533], [-5.843, 6.811, 9.501], [1.91, 6.918, 9.523], [-3.952, 5.358, 9.741], [0.216, 5.374, 9.68], [-1.796, 6.638, 9.699], [-3.727, 8.351, 10.983], [-1.697, 3.848, 11.014], [1.01, 2.339, 11.52], [-4.631, 4.262, 11.838], [-0.109, 0.126, 11.973], [-1.359, 7.134, 12.127], [1.038, 5.133, 12.984], [-3.322, 2.743, 13.206], [2.488, 2.27, 13.384], [-0.569, 2.183, 13.892], [-2.611, 9.481, 14.085], [-3.0, 5.613, 14.053], [-0.638, 4.42, 16.038], [2.16, 2.341, 16.106], [-3.694, 2.219, 16.016], [2.895, 5.575, 16.094], [-6.491, 4.286, 17.903], [-2.745, 5.73, 17.897], [1.145, 5.007, 18.673], [-0.78, 2.293, 18.471], [2.533, 1.954, 19.102], [-4.072, 2.598, 19.048], [-1.334, 4.679, 20.666], [-0.209, -0.109, 20.663], [-4.613, 4.995, 21.17], [-2.69, 7.717, 21.135], [-2.634, 1.573, 21.821], [1.077, 2.987, 21.837], [-4.711, 3.008, 23.676], [-1.73, 4.987, 23.69], [-4.521, 6.997, 23.679], [0.176, -0.447, 23.671], [-2.62, 1.574, 25.515], [1.072, 2.982, 25.529]]}, "structure_relaxed_in_r2scan": {"lattice_angstrom": [[3.846, 5.44, 0.0], [-7.693, 5.44, 0.0], [4.378, -3.453, 43.521]], "species": ["Y", "Y", "Sn", "Sn", "Sn", "Sn", "Y", "Y", "Y", "Y", "Si", "Si", "Y", "Y", "Si", "Si", "Si", "Si", "Si", "Si", "Si", "Si", "Si", "Si", "Si", "Si", "Si", "Si", "Si", "Si", "Si", "Si", "Si", "Si", "Si", "Si", "Si", "Si", "Si", "Si", "Si", "Si", "Si", "Si", "Si", "Si", "Si", "Si", "Si", "Si", "Si", "Si", "Si", "Si", "Si", "Si", "Si", "Si", "Si", "Si", "Si", "Si", "Si", "Si", "Si", "Si", "Si", "Si", "Si", "Si", "Si", "Si", "Si", "Si", "Si", "Si", "Si", "Si", "Si", "Si", "Si", "Si", "Si", "Si", "Y", "Y", "Si", "Si", "Si", "Si", "Y", "Si", "Si", "Y", "Y", "Y", "Sn", "Y", "Y", "Sn", "Y", "Y", "Y", "Y", "Sn", "Sn", "Sn", "Sn", "Y", "Y", "Y", "Y", "Sn", "Y", "Sn", "Y", "Y", "Y"], "cartesian_positions_angstrom": [[-1.319, 3.028, -17.329], [0.656, 5.708, -17.255], [-4.574, 3.347, -16.848], [-5.782, 8.087, -16.798], [-1.81, 5.426, -15.248], [-0.714, 0.62, -15.221], [-3.26, 8.476, -14.961], [-5.063, 5.744, -14.556], [-3.258, 2.352, -14.095], [0.632, 3.659, -13.948], [-1.831, 9.058, -12.632], [-5.109, 7.496, -12.2], [-1.95, 6.096, -12.238], [-0.036, 0.388, -12.191], [0.904, 5.77, -11.955], [-1.809, 2.609, -11.615], [-3.717, 4.091, -11.567], [-3.381, 8.546, -10.979], [-5.795, 6.706, -9.819], [-0.085, 5.735, -9.733], [-1.834, 1.347, -9.602], [-3.902, 5.346, -9.585], [-2.178, 6.979, -9.476], [-3.79, 10.673, -9.458], [1.854, 2.674, -7.848], [-0.001, 4.174, -7.857], [-1.85, 2.743, -7.698], [-3.827, 4.029, -7.659], [-1.946, 8.182, -7.525], [-3.904, 9.448, -7.531], [-1.912, 6.744, -5.711], [-5.801, 6.822, -5.828], [-1.922, 1.39, -5.773], [-3.868, 5.439, -5.771], [-0.027, 0.025, -5.718], [0.027, 5.42, -5.823], [-3.846, 4.08, -3.846], [-3.846, 9.519, -3.846], [0.0, 4.08, -3.846], [-1.923, 8.159, -3.846], [1.923, 2.72, -3.846], [-1.923, 2.72, -3.846], [-1.923, 6.8, -1.923], [-5.77, 6.8, -1.923], [-1.923, 1.36, -1.923], [-3.846, 5.44, -1.923], [0.0, 0.0, -1.923], [0.0, 5.44, -1.923], [-3.846, 4.08, 0.0], [-3.846, 9.519, 0.0], [0.0, 4.08, 0.0], [-1.923, 8.159, 0.0], [1.923, 2.72, 0.0], [-1.923, 2.72, 0.0], [-1.923, 6.8, 1.923], [-5.77, 6.8, 1.923], [-1.923, 1.36, 1.923], [-3.846, 5.44, 1.923], [0.0, 0.0, 1.923], [0.0, 5.44, 1.923], [-3.846, 4.08, 3.846], [-3.846, 9.519, 3.846], [0.0, 4.08, 3.846], [-1.923, 8.159, 3.846], [1.923, 2.72, 3.846], [-1.923, 2.72, 3.846], [-1.931, 6.787, 5.788], [-5.768, 6.794, 5.747], [-1.928, 1.362, 5.739], [-3.864, 5.432, 5.778], [0.004, -0.003, 5.788], [0.002, 5.439, 5.775], [-3.826, 9.481, 7.715], [1.928, 2.748, 7.625], [0.003, 4.099, 7.71], [-1.941, 2.755, 7.604], [-3.888, 4.079, 7.712], [-1.921, 8.079, 7.777], [-0.074, 0.121, 9.536], [-5.838, 6.82, 9.505], [1.919, 6.938, 9.546], [-3.967, 5.338, 9.736], [0.228, 5.383, 9.696], [-1.78, 6.64, 9.718], [-3.694, 8.36, 10.968], [-1.701, 3.889, 11.039], [1.033, 2.334, 11.554], [-4.688, 4.279, 11.847], [-0.114, 0.137, 11.961], [-1.368, 7.126, 12.184], [1.061, 5.095, 13.002], [-3.326, 2.739, 13.216], [2.519, 2.242, 13.388], [-0.574, 2.187, 13.907], [-2.64, 9.478, 14.076], [-3.044, 5.554, 14.091], [-0.59, 4.43, 16.036], [2.172, 2.356, 16.11], [-3.72, 2.213, 16.02], [2.858, 5.584, 16.08], [-6.444, 4.296, 17.852], [-2.748, 5.722, 17.879], [1.147, 5.009, 18.688], [-0.782, 2.292, 18.446], [2.493, 1.956, 19.106], [-4.04, 2.604, 19.057], [-1.362, 4.687, 20.651], [-0.173, -0.113, 20.63], [-4.612, 4.996, 21.182], [-2.691, 7.724, 21.086], [-2.612, 1.568, 21.823], [1.068, 2.999, 21.848], [-4.755, 3.013, 23.678], [-1.699, 4.986, 23.689], [-4.468, 6.994, 23.678], [0.15, -0.43, 23.659], [-2.61, 1.589, 25.505], [1.074, 2.971, 25.509]]}}], "notes_on_the_results": {"notes": ["in its cell the two crystals have mixed, so the interface isn't abrupt: the barrier there is that of the mixed layer found, and not of the contact's own crystal and face, and the interface energy includes the heat of that reaction, as far as this thin cell and short search let it go", "the search could add or remove atoms at the chemical potentials given, as if from a reservoir, and the interface energy includes what that gained; had the two crystals been their only source, with pure elements left over, the same cells would give 1.01 J/m², or less if those elements reacted in turn"]}, "run_times": ["structure search with the learned potential PET-MAD (118 atoms): 660 s on 16 vCPUs (AMD EPYC).", "r²SCAN relaxation in our DFT code (118 atoms): 70 s on 16 vCPUs (AMD EPYC).", "r²SCAN single point in our DFT code (118 atoms): 266 s on 16 vCPUs (AMD EPYC)."]}